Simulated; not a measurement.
{"formula": "CaMgNiH4", "space_group": "P2_13", "property": "Seebeck coefficient against doping and temperature", "of": {"carriers": "electrons"}, "method": {"name": "Boltzmann equation at a constant relaxation time, on r²SCAN's bands with spin–orbit coupling", "program": "The DFT code and BoltzTraP2 26.3.1", "known_error": "In our only tests with gaps over 1 eV in r²SCAN, on three oxides and TiCoSb, whose gaps reach 2.2 eV, it fell short of all 14 measured coefficients, typically by a third."}, "notes": ["BoltzTraP2 interpolated the bands from 101 k-points that symmetry leaves distinct, and misses further points near the edges by about 2 meV.", "Each mass is that of one parabolic band with as many electrons and the same conductivity or Seebeck coefficient.", "While one sign of carrier conducts, the coefficient depends on how the relaxation time changes with energy, and not on its length. The second set of values has scattering in proportion to the density of states, which in doped crystals missed measurements by more, nearly always falling short, and sometimes had the wrong sign.", "Doping only moves the Fermi level in the static crystal's bands, which is crude at 10²¹ per cm³. Phonon drag and polarons are left out, and whether the crystal can be so doped or so heated isn't calculated.", "The remaining notes are on the crystal's structure and ground state.", "The gap in r²SCAN is typically 20 to 30% too narrow, by our tests."], "caution": "Some of these results are doubtful; see the notes after them.", "structure": {"cell": {"a": 6.697}, "sites": [["Ca", "4a", 0.3212, 0.3212, 0.3212], ["Mg", "4a", 0.6643, 0.6643, 0.6643], ["Ni", "4a", 0.0461, 0.0461, 0.0461], ["H", "4a", 0.9103, 0.9103, 0.9103], ["H", "12b", 0.0483, 0.561, 0.2407]], "relaxed_in": "r²SCAN", "starting_structure": "a calculated one from the Materials Project"}, "values": {"net_doping_per_cm3": [1e+18, 1e+19, 1e+20, 1e+21], "seebeck_coefficient_microvolt_per_K": {"300 K": [-737, -539, -342, -157], "600 K": [-812, -613, -415, -220], "900 K": [-842, -643, -445, -246]}, "seebeck_coefficient_with_scattering_by_density_of_states_microvolt_per_K": {"300 K": [-698, -500, -304, -131], "600 K": [-792, -593, -396, -206], "900 K": [-835, -637, -439, -244]}, "conductivity_over_relaxation_time_1e18_per_ohm_m_s": {"300 K": [0.011, 0.11, 1.1, 10], "600 K": [0.0095, 0.095, 0.95, 9.1], "900 K": [0.0086, 0.086, 0.85, 8.3]}, "fermi_level_above_the_conduction_band_bottom_eV": {"300 K": [-0.16, -0.1, -0.04, 0.03], "600 K": [-0.38, -0.26, -0.14, -0.01], "900 K": [-0.61, -0.43, -0.25, -0.06]}, "conductivity_mass_in_electron_masses": {"300 K": [2.5, 2.5, 2.6, 2.8], "600 K": [3.0, 3.0, 3.0, 3.1], "900 K": [3.3, 3.3, 3.3, 3.4]}, "seebeck_mass_in_electron_masses": {"300 K": [6.6, 6.6, 6.6, 6.5], "600 K": [5.9, 5.9, 5.9, 5.7], "900 K": [4.9, 4.9, 4.9, 4.7]}, "highest_power_factor_over_relaxation_time_1e10_W_per_m_K2_s": {"300 K": 25, "600 K": 44, "900 K": 50}, "doping_at_that_power_factor_per_cm3": {"300 K": 1e+21, "600 K": 1e+21, "900 K": 1e+21}, "seebeck_coefficient_at_that_power_factor_microvolt_per_K": {"300 K": -157, "600 K": -220, "900 K": -246}, "gap_of_these_bands_eV": 2.16}, "ground_state": {"method": "r²SCAN", "program": "dft", "energy_above_hull_meV_per_atom": 0, "magnetic_order": "none"}, "notes_on_the_results": {"notes": ["The bands have a gap of 2.16 eV, against a gap of 2.17 eV without spin–orbit coupling.", "Within 0.3 eV of their bottom, the conduction bands have minima at a point near k = (0.27, 0.1, 0) (6 valleys), at Γ (one valley, 0.04 eV higher) and at X (3 valleys, in one spin–orbit branch, 0.11 eV higher). Here k is in the reciprocal axes of the conventional cell. Valleys with a barrier of under 15 meV between them count as one. Where the coupling parts the spins, a valley that is named for a point may lie beside it.", "The highest power factor is sought among the dopings of 10¹⁷ to 10²¹ per cm³ that give the coefficient the carriers' own sign, and leave the Fermi level within 0.5 eV of the gap. At 300, 600 and 900 K it is still rising at one of those limits."]}, "run_times": {"this_property": ["r²SCAN+SOC single point with band energies, 3 runs (28 atoms, 32 k-points): from 35 s (bands at 15 k-points) to 2.4 min (bands at 90 k-points) on 16 vCPUs (Intel Xeon), summing to 3.9 min.", "BoltzTraP2, band interpolation and Boltzmann transport (28 atoms, 42 bands, 101 irreducible k-points): 5 s on 4 vCPUs (AMD EPYC).", "BoltzTraP2, band interpolation and search for valleys (28 atoms, 42 bands, 101 irreducible k-points): 2 s on 4 vCPUs (AMD EPYC).", "Together these used 63 vCPU-minutes."]}}